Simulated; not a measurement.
{"formula": "CeAl2", "space_group": "Fd-3m", "property": "relaxed structure and ground state", "method": {"name": "r²SCAN", "program": "VASP 6.6.1", "in_general": "The crystal is relaxed with density functional theory in VASP, a plane-wave PAW code, using r²SCAN, a meta-GGA functional, with spin. DFT starts from a learned potential's guess (PET-MAD or PET-OMat) where that lies near the starting structure, and from the starting structure too where the guess goes far. A few collinear magnetic orders are tried wherever a moment survives, and the relaxation keeps the starting symmetry unless such an order lowers it. All this is at 0 K, for perfectly ordered crystals, without zero-point energy, spin–orbit coupling, a Hubbard U or long-range dispersion forces. VASP gives the energies, forces and stresses, and our own optimiser moves the atoms and the cell, with the stress corrected for the finite cutoff."}, "notes": ["r²SCAN leaves the 4f electron of trivalent Ce at the Fermi level, which can make an insulator a metal. A partly filled 4f shell has several states in r²SCAN, and a calculation can end in one that is up to 0.1 eV per atom above the lowest."], "caution": "Some of these results are doubtful; see the notes after them.", "structure": {"origin_choice": 2, "cell": {"a": 7.959}, "sites": [["Ce", "8a", 0.125, 0.125, 0.125], ["Al", "16d", 0.5, 0.5, 0.5]], "relaxed_in": "r²SCAN", "starting_structure": "a measured one from the Crystallography Open Database", "before_relaxation": {"space_group": "Fd-3m", "origin_choice": 2, "cell": {"a": 8.05}, "sites": [["Ce", "8a", 0.125, 0.125, 0.125], ["Al", "16d", 0.5, 0.5, 0.5]]}}, "values": {"volume_Å3_per_atom": 21.01, "density_g_per_cm3": 5.11, "formation_energy_eV_per_atom": -0.508, "cohesive_energy_eV_per_atom": 4.24, "band_gap_eV": 0.0, "magnetic_order": "ferromagnetic", "net_spin_moment_μB_per_formula_unit": 1.16, "largest_atomic_spin_moment_μB": 0.95}, "measured": ["Measured at an unlisted temperature: a = 8.050 Å (Lees and Coles, Journal of Magnetism and Magnetic Materials 116, 386, 1992; COD 1540243). The relaxed volume is 3.4% smaller."], "notes_on_the_results": {"notes": ["Relaxed CeAl₂: space group Fd-3m, 6 atoms in the primitive cell, 21.01 Å³ per atom, 5.11 g/cm³", "Neighbours: Ce has 12 Al at 3.30 Å and 4 Ce at 3.45 Å. Al has 6 Al at 2.81 Å and 6 Ce at 3.30 Å [icosahedron].", "Formation energy: −0.508 eV per atom, from fcc Ce (space group Fm-3m) and fcc Al (space group Fm-3m).", "Magnetism: ferromagnetic, with a net moment of 1.16 μB per formula unit (μ₀M = 0.215 T). The moments within atomic spheres, whose radii are about 0.4 of each atom's shortest bond and so grow with it, are Ce 0.95 μB.", "This is the lowest state found from seven collinear starts. On the structure to which parallel spins first relaxed, rougher runs with fewer k-points give the states these energies in meV per Ce, by the share of Ce–Ce pairs that are opposed: half at 3.44 Å and 2/3 at 5.62 Å, −5.7; parallel, 0; half at 3.44 Å and half at 5.62 Å, +15.4; 1/4 at 3.44 Å and half at 5.62 Å, +15.5. With the full k-points, the best other state lies 7.3 meV per Ce higher. Relaxing this state failed or led to another, so its structure is not its own minimum. The list leaves out further states, from +26 up.", "Parallel spins gain 20 meV per Ce by a distortion that changes the crystal's symmetry, to which an opposed order led, and the comparison allows for that. Much of that gain may come from another filling of the f orbitals, and not from the atoms' moves.", "That distortion strains the crystal by up to 1.1% and shifts atoms by up to 0.07 Å, which is averaged out in the structure above.", "Band gap (r²SCAN): none, so it is a metal. The density of states at the Fermi level, averaged over about 0.1 eV, is 1.56 per eV per atom. Its spin polarisation is 62%, in favour of the majority spin."]}, "run_times": {"this_calculation": ["VASP, r²SCAN single point, 12 runs: from 37 s (6 atoms, 6×6×6 k-mesh, light settings) to 21 min (6 atoms, 7×7×7 k-mesh, spin-polarised) on 4 vCPUs, summing to 87 min.", "VASP, r²SCAN single point, 3 runs (spin-polarised): from 8.0 min (12 atoms, 216 k-points) to 41 min (24 atoms, 64 k-points, light settings) on 16 vCPUs, summing to 77 min.", "The learned potential PET-OMat, finite-difference Hessian to precondition DFT's relaxation, 6 runs: from 7 s to 11 s (both of those: 12 atoms) on 4 vCPUs (AMD EPYC), summing to 51 s.", "VASP, r²SCAN relaxation, 5 runs (spin-polarised): from 4.2 min (6 atoms, 6×6×6 k-mesh, 3 steps) to 2.0 h (12 atoms, 90 k-points, 6 steps) on 16 vCPUs, summing to 3.3 h.", "VASP, r²SCAN relaxation, unconverged (12 atoms, 96 k-points, spin-polarised, 26 steps): 3.0 h on 16 vCPUs (AMD EPYC).", "VASP, r²SCAN single point with band energies (6 atoms, 7×7×7 k-mesh, bands at 176 k-points, spin-polarised): 9.5 min on 16 vCPUs (AMD EPYC).", "Together these used 129 vCPU-hours."]}}